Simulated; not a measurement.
{"formula": "Sn2P2Se6", "space_group": "P2_1/c", "property": "the gap and the moments in HISS, a hybrid with two range separations", "method": {"name": "a middle-range hybrid, starting from the crystal as relaxed in r²SCAN+rVV10", "program": "dft", "run_in": "HISS", "in_general": "HISS has exact exchange only at middle range (Lucero et al., 2012). Spin–orbit coupling and zero-point motion are left out. Allowing for those, in our tests it usually beat HSE06 in main-group semiconductors above 1.5 eV (tetrahedral ones mostly within 0.3), copper and silver halides, and wide-gap ionic crystals, though there it stays too narrow. Narrower gaps were too wide, and transition-metal oxides' by up to 3 eV. The DFT code gives the levels and the moments, and our own scripts find the band edges among them.", "caveats": ["The authors of HISS fitted its three parameters partly to the band gaps of a small set of solids, and this crystal may have been among them."]}, "notes": ["The DFT code calculated the crystal as relaxed in r²SCAN+rVV10, with no atom moved, in HISS, which has exact exchange only at middle range, on PBE: at most 36%, where two electrons are 0.8 Å apart, and none where they meet or are far apart."], "values": {"band_gap_by_HISS_in_eV": 1.93, "excess_of_the_least_direct_gap_over_the_band_gap_by_HISS_in_eV": 0.19}, "structure": {"cell": {"a": 6.852, "b": 7.673, "c": 11.909, "beta": 124.36}, "sites": [["Sn", "4e", 0.2482, 0.128, 0.2891], ["P", "4e", 0.1224, 0.6062, 0.0673], ["Se", "4e", 0.1048, 0.1881, 0.9412], ["Se", "4e", 0.2912, 0.6985, 0.9646], ["Se", "4e", 0.3783, 0.0065, 0.7669]], "relaxed_in": "r²SCAN+rVV10", "starting_structure": "a measured one from the Crystallography Open Database"}, "notes_on_the_results": {"notes": ["Band gap (HISS): 1.93 eV, indirect, from a point near k = (0, 0.3, 0) to a point near k = (0.42, 0.03, −0.76). The least direct gap is 2.11 eV, at a point near k = (0.43, 0.02, −0.7). r²SCAN+rVV10's own gap is 1.36 eV, and its least direct gap is 1.50 eV. Here k is in the reciprocal axes of the conventional cell."]}, "run_times": {"this_calculation": ["HISS single point with band energies (20 atoms, 36 k-points, bands at 12 k-points): 8.9 min on 32 vCPUs (Intel Xeon)."]}}